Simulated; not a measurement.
{"formula": "Sr2RhZn3Sn4", "space_group": "P-4m2", "property": "optical response and colour of a metal", "method": {"name": "r²SCAN", "program": "dft", "known_error": "In our tests on 21 metals, its reflectance near 633 nm missed the measured one by 4 percentage points in the median, but by 19 to 28 in copper, TiN and AuAl₂, and in an earlier test by 38 in VN."}, "notes": ["The spectrum is that of independent particles, without local fields or spin–orbit coupling. The free electrons' damping isn't calculated, but taken as 0.1 eV. The transitions between bands are smeared by 0.1 eV, and their lifetimes, which would smooth peaks and dips, are left out.", "A reflectance is a flat surface's at normal incidence, and the colour is that of its mirror reflection in daylight. They and ε are means over polarisations. The film is free-standing and has that mean ε, and the sunlight is AM1.5G. The sphere is far smaller than the wavelength, and a value for a range is a mean over photon energy. The dip is the lowest clear local minimum from 390 to 750 nm, and its place is only rough.", "The lowest plasmon is taken as the first energy at which ε₁ rises through zero with an ε₂ under 2, or under 5 if that zero is sharp. The strongest peak of energy loss can lie far higher. Over 8 eV ε₁ often grazes zero, so the plasmon can be many eV wide, and another zero could have counted. Its energy hasn't been tested against measurement."], "values": {"unscreened_plasma_energy_of_free_electrons_eV": 4.96, "least_unscreened_plasma_energy_over_polarisations_eV": 3.04, "polarisation_of_plasmon_and_onset": "across c", "lowest_plasmon_eV": 12.35, "interband_onset_eV": null, "reflectance_percent": {"450 nm": 50, "550 nm": 58, "633 nm": 51, "650 nm": 51}, "permittivity_at_633_nm": {"ε1": 0.87, "ε2": 16}, "dip_in_reflectance": {"wavelength_nm": 630, "reflectance_percent": 51}, "interband_ε2": {"0.5 eV": 67, "0.75 eV": 33, "1 eV": 36, "1.25 eV": 18, "1.5 eV": 14, "2 eV": 16, "3 eV": 11, "5 eV": 6.7}, "colour_CIELAB": {"L*": 80, "a*": -6, "b*": 5, "C*": 8}, "sunlight_absorbed_by_an_opaque_piece_percent": 38, "daylight_through_a_10_nm_film_percent": 26, "width_of_hyperbolic_range_eV": 0.0, "absorption_of_a_small_sphere_in_water_um2_per_um3": {"400 to 700 nm": 19, "700 to 1350 nm": 6.5}, "mean_interband_ε2_from_800_to_2500_nm": 30}, "structure": {"cell": {"a": 4.63, "c": 11.092}, "sites": [["Sr", "2g", 0, 0.5, 0.2392], ["Rh", "1a", 0, 0, 0], ["Zn", "1b", 0.5, 0.5, 0], ["Zn", "2g", 0, 0.5, 0.6399], ["Sn", "1c", 0.5, 0.5, 0.5], ["Sn", "1d", 0, 0, 0.5], ["Sn", "2g", 0, 0.5, 0.8787]], "relaxed_in": "r²SCAN", "starting_structure": "a calculated one from the Alexandria database"}, "ground_state": {"method": "r²SCAN", "program": "dft", "energy_above_hull_meV_per_atom": 94, "magnetic_order": "none"}, "notes_on_the_results": {"notes": ["The free electrons' plasma energy is 4.96 eV (5.7 across c and 3.0 along c). The plasmon is given for light polarised across c, where the crystal conducts best. With the transitions between bands, the lowest plasmon lies at 12.35 eV, where that polarisation's ε₁ rises through zero and ε₂, with the free electrons' part, is 0.59.", "Up to 8 eV, the mean ε₂ of the transitions between bands has a local peak of 19 at 2.1 eV. For light polarised across c, the ε₂ of the transitions between bands is already over 1 at 0.3 eV, the lowest energy that is looked at, so no onset is given. A clear window, in which it stays under 1 just above the plasmon, is looked for only where the plasmon lies under 5 eV.", "At 633 nm, by axis, ε is −3.0 + 15i across c and 8.6 + 16i along c. Depending on the polarisation, it reflects 54% across c and 44% along c, a contrast of 9 points by the unrounded values.", "The absorption of a small sphere of it in water has no strong, clear peak between 0.5 and 5 eV, but rises to 78 μm² per μm³ by 5 eV. The sphere's plasmon needs ε₁ near −3.5 and a small ε₂.", "From 1.50 eV to 3.60 eV, ε₁ is negative for one polarisation and positive for another. But to count as hyperbolic it has to be larger in size than ε₂ in both, and no such range is 0.05 eV wide. Within that stretch it comes nearest at 1.71 eV, where ε is −9.0 + 14i across c and 6.6 + 10i along c."]}, "run_times": {"this_property": ["r²SCAN single point with independent-particle optics (10 atoms, 256 k-points, 128-point k-mesh for the optics, 148 bands, k·p interpolation between the k-points): 2.4 min on 4 vCPUs (AMD EPYC)."]}}